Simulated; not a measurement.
{"formula": "CaBi2(O2)(PO4)2", "space_group": "Fdd2", "property": "spin–orbit splittings at the band edges", "method": {"name": "r²SCAN with spin–orbit coupling", "program": "dft", "known_error": "In our tests on 11 semiconductors with no atom heavier than tellurium, r²SCAN's split-off energies were typically 5% under the measured ones (in Carrier and Wei, arXiv:cond-mat/0403409), while its gaps are usually too narrow, and its spin splittings have had only one test against measurement (Sakano et al., arXiv:1205.3005)."}, "notes": ["The bands, and so the gap, were made self-consistent with spin–orbit coupling, with no atom moved.", "Coordinates of k are in the reciprocal axes of the conventional cell.", "The remaining notes are on the crystal's structure and ground state.", "The gap in r²SCAN is typically 20 to 30% too narrow, by our tests.", "With spin–orbit coupling a gap in r²SCAN is usually too narrow, so it needn't be nearer the real one than the gap without."], "structure": {"cell": {"a": 13.73, "b": 15.529, "c": 8.066}, "sites": [["Ca", "8a", 0, 0, 0], ["Bi", "16b", 0.1198, 0.1256, 0.5861], ["P", "16b", 0.0143, 0.3047, 0.4495], ["O", "16b", -0.0036, 0.4535, 0.9493], ["O", "16b", 0.0128, 0.1231, 0.8272], ["O", "16b", 0.0266, 0.3507, 0.6186], ["O", "16b", 0.0693, 0.2622, 0.9673], ["O", "16b", 0.1072, 0.2567, 0.3993]], "relaxed_in": "r²SCAN", "starting_structure": "a calculated one from the Alexandria database"}, "values": {"r²SCAN_gap_without_the_coupling_eV": 2.19, "r²SCAN_gap_with_the_coupling_eV": 1.77, "valence_top_at": "near k = (0.04, 0, 0)", "conduction_bottom_at": "near k = (0.17, 0, 0)", "valence_spin_splitting_meV": 14, "valence_spin_splitting_coefficient_α_eV_Å": 0.36, "conduction_spin_splitting_meV": 170, "conduction_spin_splitting_coefficient_α_eV_Å": 1.2}, "ground_state": {"method": "r²SCAN", "program": "dft", "energy_above_hull_meV_per_atom": 125, "magnetic_order": "none"}, "notes_on_the_results": {"notes": ["Without the coupling, neither edge is a threefold level that lies clear of the other bands, so no split-off energy is given.", "Spins at the valence edge: the band's two branches lie 14 meV apart. The edge lies 0.019 Å⁻¹ from Γ, where time reversal makes them meet, and 3.9 meV higher than the band there. Near Γ they part by 2αk, with a linear coefficient α of 0.36 eV Å along [1 0 0], 0.12 along [0 1 0], and next to nothing at right angles to both. The spins keep mostly to one axis, along [0 1 0]. Their component along it makes up 90% of their squared length, with each direction of k weighted by its splitting squared. Rashba's pattern makes up 21% of the spins' squared length, with the same weights.", "Spins at the conduction edge: the band's two branches lie 175 meV apart. The edge lies 0.076 Å⁻¹ from Γ, where time reversal makes them meet, and 48 meV lower than the band there. Near Γ they part by 2αk, with a linear coefficient α of 1.21 eV Å along [1 0 0] and next to nothing across it. The spins keep mostly to one axis, along [0 1 0]. Their component along it makes up 100% of their squared length, with each direction of k weighted by its splitting squared. Rashba's pattern makes up 55% of the spins' squared length, with the same weights."]}, "run_times": {"this_property": ["r²SCAN+SOC single point with band energies (30 atoms, 3×3×3 k-mesh, with a search for the band edges over many further k-points): 84 s on 16 vCPUs (AMD EPYC)."]}}